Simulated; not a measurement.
{"formula": "Cs2CuPuI6", "space_group": "C2/m", "property": "relaxed structure and formation energy", "method": {"name": "r²SCAN+rVV10", "program": "dft", "known_error": "On compounds of Pa to Cm in our tests, with or without rVV10, it missed over 50 measured formation enthalpies by 0.07 to 0.08 eV per atom and 147 volumes by 2.2% on average."}, "notes": ["A learned potential took the relaxation's first steps, and DFT finished it. No distortion of lower symmetry was looked for, except any that an order of spins or orbitals brings, so the crystal may be unstable against one.", "The values with spin–orbit coupling rest on a further run, with no atom moved and the spins started along c. All the others leave it out. With Pa to Cm we haven't tested the coupling's effect on the formation energy against measurement, and it can differ much between functionals and between programs.", "The hull is built from a list of measured and predicted phases of these elements, in the same method. Most of those were relaxed by a learned potential and then loosely by DFT, which in a few left the potential's cell as it was.", "In our tests the cohesive energies of 22 transition metals missed by 0.4 eV per atom on average, and a compound carries its elements' errors in proportion.", "In our tests the cohesive energies of Th to Cm missed by up to 1 eV per atom.", "The density takes Pu's mass number as 244.", "A label such as I1 counts that element's sites, in the structure's order.", "The formation energy is relative to bcc Cs, fcc Cu, distorted δ-Pu (not its usual form, antiferromagnetic in r²SCAN+rVV10, unlike the real metal) and solid I₂.", "Our list of phases has no other structure of this formula, so none was compared.", "r²SCAN binds monovalent Cu in halides too weakly against divalent Cu and the metal, by 0.3 to 0.5 eV for each Cu atom in our tests against measurement. So it makes the real CuCl, CuBr and CuI unstable, and halides with less Cu too stable.", "A partly filled 5f shell has several states in r²SCAN, and a calculation can end in one that is up to 0.1 eV per atom above the lowest, with another gap and another ranking of the magnetic orders. An order of the 5f electrons can distort a crystal far more here than it really does: in our tests it strained a cubic one by 3.5%.", "The moments on plutonium are the spins alone, without the orbital moment, which opposes the spin and is usually as large or larger. The real moments on plutonium, and their order, may be quite different, or they may vanish. With five 5f electrons plutonium's real moment is about 1 μB at most, and with six it is zero, so a larger spin here doesn't mean a larger real moment.", "Plutonium has no stable isotope, so this crystal is radioactive.", "Its gap is called direct or indirect in the zone of the magnetic cell, which is twice as large as the crystal's primitive cell and folds its bands. r²SCAN puts the filled 5f levels of plutonium too high and the empty ones too low, so the real gap may be much wider than r²SCAN's, as it was by 1.5 to 2 eV in our tests of three dioxides.", "With spin–orbit coupling a gap in r²SCAN+rVV10 is usually too narrow, so it needn't be nearer the real one than the gap without.", "r²SCAN+rVV10 can choose the wrong magnetic order, or give one to a crystal that really has none."], "caution": "Some of these results are doubtful; see the notes after them.", "values": {"formation_energy_eV_per_atom": -1.327, "energy_above_hull_meV_per_atom": 29, "cohesive_energy_eV_per_atom": 3.14, "band_gap_eV": 0.93, "gap_is_direct": false, "least_direct_gap_eV": 0.95, "density_g_per_cm3": 5.27, "volume_Å3_per_atom": 42.03, "magnetic_order": "antiferromagnetic", "kind_of_order_is_decided_in_this_method": false, "net_moment_μB_per_formula_unit": 0.0, "formation_energy_with_spin_orbit_eV_per_atom": -1.303, "band_gap_with_spin_orbit_eV": 0.82, "dimensions_of_bonding": 3, "is_polar": false, "nearest_neighbours_Å": {"Cu–I": 2.52, "Pu–I": 3.07, "Cs–I": 3.91}, "neighbours": {"Cs": "11 I at 3.91 to 4.30 Å", "Cu": "6 I (2 at 2.52 and 4 at 3.29 Å, the nearest two 180° apart)", "Pu": "6 I (4 at 3.07 and 2 at 3.08 Å) [PuI₆ octahedron]", "I1": "1 Cu at 2.52 Å, 1 Pu at 3.08 Å and 3 Cs (1 at 3.91 and 2 at 4.25 Å)", "I2": "1 Pu at 3.07 Å, 1 Cu at 3.29 Å and 4 Cs at 4.00 to 4.30 Å"}, "shortest_distances_of_other_pairs_Å": {"Cu–Pu": 3.57}, "lowest_mixture_of_other_formulas": [{"formula": "Cs2PuI5", "space_group": "Pnma", "share_of_atoms": 0.8, "formation_energy_eV_per_atom": -1.646, "structure_is_from": "Alexandria"}, {"formula": "Cu4I5", "space_group": "I-4", "share_of_atoms": 0.18, "formation_energy_eV_per_atom": -0.215, "structure_is_from": "OQMD"}, {"formula": "Cu", "share_of_atoms": 0.02}], "energy_above_that_mixture_meV_per_atom": 29}, "structure": {"cell": {"a": 13.94, "b": 8.462, "c": 7.134, "beta": 92.78}, "sites": [["Cs", "4i", 0.3522, 0, 0.2329], ["Cu", "2a", 0, 0, 0], ["Pu", "2c", 0, 0, 0.5], ["I", "4i", 0.1533, 0, 0.8266], ["I", "8j", 0.1045, 0.2592, 0.2877]], "relaxed_in": "r²SCAN+rVV10", "before_relaxation": {"source": "a calculated one from the Alexandria database", "space_group": "P-3m1", "cell": {"a": 8.481, "c": 7.1}, "sites": [["Cs", "2d", "1/3", "2/3", 0.2563], ["Cu", "1a", 0, 0, 0], ["Pu", "1b", 0, 0, 0.5], ["I", "6i", 0.1653, 0.8347, 0.7667]]}}, "notes_on_the_results": {"notes": ["The crystal's relaxation began in space group P-3m1 with 10 atoms in the primitive cell, and didn't keep that symmetry.", "Through its 6 I, Cu shares faces with 2 Pu. Through its 6 I, Pu shares faces with 2 Cu. That count leaves out Cs.", "The magnetic order is undecided, since the lowest states are too close to rank with confidence.", "The gap depends on the order: in r²SCAN+rVV10 and on the same k-points, another state, with a net moment of 5.0 μB per formula unit, has a gap that is 0.05 eV narrower.", "Spin–orbit coupling changes the gap by at most a third, and on average narrows the direct gaps by under a third of the least one, so the bands are taken not to be inverted by it. Its band edges weren't searched for again with spin–orbit coupling, so its gap with that may be too wide."]}, "run_times": {"relaxation_and_ground_state": ["The learned potential PET-OMat, first guess at the structure, which DFT may not use (10 atoms): 6 s on 4 vCPUs (Intel Xeon).", "r²SCAN+rVV10 single point, 5 runs (spin-polarised): from 49 s (10 atoms, 48 k-points, light settings) to 2.1 min (10 atoms, 36 k-points) on 4 vCPUs (Intel Xeon), summing to 6.1 min.", "r²SCAN+rVV10 single point, 7 runs (spin-polarised): from 26 s (10 atoms, 144 k-points) to 89 s (20 atoms, 24 k-points, light settings) on 16 vCPUs, summing to 6.6 min.", "r²SCAN+rVV10 relaxation, 8 runs (spin-polarised): from 35 s (10 atoms, 144 k-points, 2 steps) to 29 min (20 atoms, 18 k-points, 21 steps) on 16 vCPUs, summing to 55 min.", "r²SCAN+rVV10 relaxation, with its SCF unconverged (20 atoms, 18 k-points, spin-polarised): 1.9 min on 16 vCPUs (AMD EPYC).", "r²SCAN+rVV10 single point with band energies, 3 runs (20 atoms, spin-polarised): from 1.7 min (18 k-points, bands at 11 k-points) to 6.4 min (72 k-points, bands at 71 k-points) on 16 vCPUs (Intel Xeon), summing to 13 min.", "r²SCAN+rVV10+SOC single point with band energies (20 atoms, 18 k-points, bands at 11 k-points): 26 min on 16 vCPUs (Intel Xeon).", "Together these used 28 vCPU-hours."]}}